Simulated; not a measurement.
{"formula": "LaTa3O9", "space_group": "C2/m", "property": "Seebeck coefficient against doping and temperature", "of": {"carriers": "electrons"}, "method": {"name": "Boltzmann equation at a constant relaxation time, on r²SCAN's bands with spin–orbit coupling", "program": "The DFT code and BoltzTraP2 26.3.1", "known_error": "In our only tests with gaps over 1 eV in r²SCAN, on three oxides and TiCoSb, whose gaps reach 2.2 eV, it fell short of all 14 measured coefficients, typically by a third."}, "notes": ["BoltzTraP2 interpolated the bands from 325 k-points that symmetry leaves distinct, and misses further points near the edges by about 1 meV.", "Each mass is that of one parabolic band with as many electrons and the same conductivity or Seebeck coefficient.", "While one sign of carrier conducts, the coefficient depends on how the relaxation time changes with energy, and not on its length. The second set of values has scattering in proportion to the density of states, which in doped crystals missed measurements by more, nearly always falling short, and sometimes had the wrong sign.", "The highest power factor is sought among the dopings of 10¹⁷ to 10²¹ per cm³ that give the coefficient the carriers' own sign, and leave the Fermi level within 0.5 eV of the gap.", "Doping only moves the Fermi level in the static crystal's bands, which is crude at 10²¹ per cm³. Phonon drag and polarons are left out, and whether the crystal can be so doped or so heated isn't calculated.", "The remaining notes are on the crystal's structure and ground state.", "The gap in r²SCAN is typically 20 to 30% too narrow, by our tests."], "caution": "Some of these results are doubtful; see the notes after them.", "values": {"net_doping_per_cm3": [1e+18, 1e+19, 1e+20, 1e+21], "seebeck_coefficient_microvolt_per_K": {"300 K": [-508, -313, -144, -25], "600 K": [-604, -406, -215, -55], "900 K": [-651, -453, -257, -85]}, "seebeck_coefficient_with_scattering_by_density_of_states_microvolt_per_K": {"300 K": [-433, -242, -93, -13], "600 K": [-546, -350, -172, -25], "900 K": [-603, -406, -215, -41]}, "seebeck_coefficient_by_axis_microvolt_per_K": {"best conducting": {"300 K": [-509, -314, -145, -25], "600 K": [-605, -407, -216, -53], "900 K": [-650, -452, -256, -79]}, "second": {"300 K": [-509, -314, -145, -25], "600 K": [-604, -406, -215, -52], "900 K": [-649, -451, -255, -79]}, "third": {"300 K": [-442, -246, -74, -126], "600 K": [-549, -354, -183, -281], "900 K": [-763, -569, -408, -309]}}, "conductivity_over_relaxation_time_1e18_per_ohm_m_s": {"300 K": [0.052, 0.52, 5.1, 42], "600 K": [0.05, 0.5, 4.9, 41], "900 K": [0.047, 0.47, 4.6, 39]}, "conductivity_over_relaxation_time_by_axis_1e18_per_ohm_m_s": {"best conducting": {"300 K": [0.079, 0.79, 7.8, 66], "600 K": [0.076, 0.76, 7.5, 63], "900 K": [0.072, 0.72, 7.1, 58]}, "second": {"300 K": [0.076, 0.75, 7.4, 61], "600 K": [0.072, 0.72, 7.1, 58], "900 K": [0.068, 0.68, 6.7, 54]}, "third": {"300 K": [0.0027, 0.025, 0.15, 0.56], "600 K": [0.0014, 0.014, 0.11, 1.5], "900 K": [0.0015, 0.015, 0.14, 3.2]}}, "fermi_level_above_the_conduction_band_bottom_eV": {"300 K": [-0.08, -0.02, 0.06, 0.3], "600 K": [-0.23, -0.11, 0.03, 0.29], "900 K": [-0.39, -0.21, -0.02, 0.28]}, "conductivity_mass_in_electron_masses": {"300 K": [0.54, 0.54, 0.55, 0.66], "600 K": [0.56, 0.57, 0.57, 0.69], "900 K": [0.6, 0.6, 0.61, 0.73]}, "seebeck_mass_in_electron_masses": {"300 K": [1.1, 1.1, 1.2, 0.85], "600 K": [1.2, 1.2, 1.2, 0.93], "900 K": [1.1, 1.1, 1.1, 1.0]}, "highest_power_factor_over_relaxation_time_1e10_W_per_m_K2_s": {"300 K": 11, "600 K": 25, "900 K": 38}, "doping_at_that_power_factor_per_cm3": {"300 K": 2e+20, "600 K": 2e+20, "900 K": 3e+20}, "seebeck_coefficient_at_that_power_factor_microvolt_per_K": {"300 K": -119, "600 K": -156, "900 K": -164}, "gap_of_these_bands_eV": 2.81}, "structure": {"cell": {"a": 16.651, "b": 5.541, "c": 9.689, "beta": 125.02}, "sites": [["La", "4i", 0.1681, 0, 0.0008], ["Ta", "4i", 0.0846, 0, 0.2518], ["Ta", "4i", 0.2473, 0, 0.734], ["Ta", "4i", 0.424, 0, 0.26], ["O", "2a", 0, 0, 0], ["O", "2d", 0, 0.5, 0.5], ["O", "4i", 0.1656, 0, 0.4963], ["O", "4i", 0.3248, 0, 0.0004], ["O", "8j", 0.0091, 0.2406, 0.7673], ["O", "8j", 0.165, 0.2412, 0.233], ["O", "8j", 0.1734, 0.2495, 0.7703]], "relaxed_in": "r²SCAN", "starting_structure": "a calculated one from the Materials Project"}, "ground_state": {"method": "r²SCAN", "program": "dft", "energy_above_hull_meV_per_atom": 16, "magnetic_order": "none"}, "notes_on_the_results": {"notes": ["The bands have a gap of 2.81 eV, against a gap of 2.86 eV without spin–orbit coupling. r²SCAN puts empty f bands too low and filled ones too high, so these results would be unreliable if the narrow f bands of La lay near a band edge, which this calculation doesn't tell.", "Within 0.3 eV of their bottom, the conduction bands have minima at Γ (one valley) and at the zone-boundary point k = (0, 0, 0.5) (one valley, 0.07 eV higher). Here k is in the reciprocal axes of the conventional cell. Valleys with a barrier of under 15 meV between them count as one.", "The values without an axis are for grains of all orientations side by side. In so low a symmetry the axes are the conductivity's principal ones, which are found anew at each doping and temperature. It can conduct under 5% as well along the third as it does at best, so the coefficient there is of little use.", "The remaining notes are on the crystal's structure and ground state.", "The crystal lies 16 meV per atom above another structure of this formula, one built by analogy with a form of PrTa₃O₉, in space group P2_1/m.", "Another structure of this formula, a measured one (COD 1540895) in space group Pnma, lies 12 meV per atom below the crystal."]}, "run_times": {"this_property": ["r²SCAN+SOC single point with band energies, 4 runs (26 atoms, 36 k-points): from 39 s (bands at 36 k-points) to 81 s (bands at 131 k-points) on 16 vCPUs (AMD EPYC), summing to 4.4 min.", "BoltzTraP2, band interpolation and Boltzmann transport (26 atoms, 19 bands, 325 irreducible k-points): 5 s on 4 vCPUs (Intel Xeon).", "BoltzTraP2, band interpolation and search for valleys (26 atoms, 19 bands, 325 irreducible k-points): 3 s on 4 vCPUs (Intel Xeon).", "Together these used 71 vCPU-minutes."]}}